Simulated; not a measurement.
{"formula": "NaGaGe2O6", "space_group": "C2/c", "property": "band gap under pressure", "method": {"name": "r²SCAN, from cells of slightly less and more volume with the shape and atoms relaxed, at 0 K", "program": "dft", "known_error": "In our tests of r²SCAN on nine mostly stiff crystals without moments, the gap's dE/d ln V was on average 1.0 eV from the measured one and its dE/dP 7 meV per GPa, though a soft crystal's error per GPa can be many times that."}, "notes": ["The remaining notes are on the crystal's structure and ground state.", "The gap in r²SCAN is typically 20 to 30% too narrow, by our tests."], "caution": "Some of these results are doubtful; see the notes after them.", "values": {"gap_slope_with_pressure_meV_per_GPa": null, "gap_slope_with_log_volume_eV": null, "least_direct_gap_slope_with_log_volume_eV": null, "hydrostatic_bulk_modulus_GPa": 92.9}, "structure": {"cell": {"a": 9.92, "b": 8.81, "c": 5.465, "beta": 107.34}, "sites": [["Na", "4e", 0, 0.1959, 0.25], ["Ga", "4e", 0, 0.593, 0.25], ["Ge", "8f", 0.2116, 0.0962, 0.7734], ["O", "8f", 0.1034, 0.4188, 0.1269], ["O", "8f", 0.1374, 0.0132, 0.9946], ["O", "8f", 0.142, 0.2749, 0.692]], "relaxed_in": "r²SCAN", "starting_structure": "a measured one from the Crystallography Open Database"}, "ground_state": {"method": "r²SCAN", "program": "dft", "energy_above_hull_meV_per_atom": 0, "band_gap_eV": 3.66, "magnetic_order": "none"}, "notes_on_the_results": {"notes": ["With 2% less and more volume (steps of 0.02 in ln V), and the shape and atoms relaxed, the pressure changes by +1.89 and −1.82 GPa, which is a bulk modulus of 92.9 GPa. Each 1% of volume changes a by 0.37%, b by 0.38% and c by 0.44%, and the angles too.", "The r²SCAN gap changes by +68 meV when squeezed and by −79 meV when stretched. Those make no single slope. The squeezed side alone gives a dE/d ln V of −3.41 eV and the stretched side −3.96, and neither counts as a result.", "The least direct gap changes by +62 meV when squeezed and by −83 meV when stretched. Those make no single slope. The squeezed side alone gives a dE/d ln V of −3.08 eV and the stretched side −4.14, and neither counts as a result."]}, "run_times": {"this_property": ["r²SCAN relaxation in a fixed cell, 7 runs (20 atoms, 168 k-points): from 15 s (2 steps) to 30 s (6 steps) on 16 vCPUs (AMD EPYC), summing to 2.6 min.", "r²SCAN single point with band energies, 3 runs (20 atoms, 45 k-points, bands at 58 k-points): 8 to 11 s each on 16 vCPUs (AMD EPYC), summing to 29 s.", "Together these used 49 vCPU-minutes."]}}